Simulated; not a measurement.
{"formula": "Pb2CoTeO6", "space_group": "R-3", "property": "phonon spectrum", "method": {"name": "harmonic phonons by finite displacements in r²SCAN+U", "program": "Our DFT code for the forces and phonopy 4.13 for the interpolation, with our own scripts for the force constants and sums", "known_error": "In our tests of r²SCAN, 11 of 136 crystals with a measured structure had an imaginary mode, and in 7 crystals whose lowest mode was at 20i to 73i cm⁻¹, VASP's lay within 9 cm⁻¹ of it."}, "notes": ["Its magnetic state has less symmetry than its space group, as has any distortion that comes with it, which can split modes, and where it makes two kinds of one named point, the softer is listed.", "The LO–TO splitting is from Born charges and ε∞ found by perturbation theory in our DFT code with PBEsol+U, on the crystal as relaxed in PBEsol+U, with a U of 3.32 eV on Co, so the longitudinal modes and the highest frequency are less sure than the rest.", "The zone's boundary is listed only where a wave doubles the cell.", "A negative frequency is an imaginary one.", "Wavevectors q are in the reciprocal axes of the conventional cell.", "The vibrations are calculated without spin–orbit coupling, which can shift them with such heavy atoms.", "The remaining notes are on the crystal's structure and ground state.", "In our tests on oxides, the gap in r²SCAN with a U missed measured ones by 0.5 eV on average, and was about as often too wide as too narrow.", "r²SCAN+U can choose the wrong magnetic order, or give one to a crystal that really has none."], "caution": "Some of these results are doubtful; see the notes after them.", "values": {"has_imaginary_modes": true, "most_imaginary_frequency_cm-1": -22, "most_imaginary_at": "q = (1/5, 1/5, 0)", "highest_frequency_cm-1": 708, "optical_frequencies_at_gamma_cm-1": [13, 40, 43, 56, 70, 71, 108, 109, 177, 193, 196, 197, 256, 257, 303, 322, 331, 336, 336, 349, 351, 527, 529, 609, 620, 620, 704], "frequencies_at_zone_boundary_cm-1": {"q = (1/2, 0, 1/2)": [6, 39, 50, 52, 59, 59, 73, 92, 109, 143, 174, 182, 189, 205, 214, 242, 264, 278, 322, 332, 337, 358, 433, 439, 568, 583, 584, 587, 695, 703], "q = (0, 1/2, 1)": [34, 43, 50, 53, 61, 65, 111, 114, 124, 160, 162, 173, 195, 201, 203, 249, 269, 289, 337, 345, 357, 357, 430, 448, 531, 612, 620, 627, 660, 694], "q = (0, 0, 3/2)": [54, 55, 60, 61, 64, 73, 122, 125, 126, 126, 187, 190, 198, 200, 224, 263, 264, 289, 338, 338, 354, 356, 408, 408, 581, 582, 584, 584, 691, 707]}, "dispersion_cm-1": {"(ζ, 0, 0)": {"ζ = 0": [0, 0, 0, 13, 40, 43, 56, 71, 108, 109, 131, 177, 193, 197, 243, 256, 260, 303, 322, 331, 336, 349, 351, 429, 527, 529, 609, 620, 676, 704], "ζ = 1/4*": [-23, 16, 36, 50, 55, 65, 74, 77, 111, 115, 133, 179, 190, 204, 232, 254, 262, 285, 323, 328, 336, 355, 393, 438, 538, 549, 602, 617, 680, 706], "ζ = 3/4*": [43, 50, 52, 58, 66, 79, 91, 115, 135, 138, 160, 188, 195, 205, 209, 255, 269, 283, 330, 336, 349, 359, 409, 430, 552, 583, 586, 618, 683, 702], "ζ = 3/2": [34, 43, 50, 53, 61, 65, 111, 114, 124, 160, 162, 173, 195, 201, 203, 249, 269, 289, 337, 345, 357, 357, 430, 448, 531, 612, 620, 627, 660, 694]}, "(ζ, ζ, 0)": {"ζ = 0": [0, 0, 0, 13, 40, 43, 56, 71, 108, 109, 129, 177, 193, 197, 241, 257, 260, 303, 322, 331, 336, 349, 351, 427, 527, 529, 609, 620, 677, 704], "ζ = 1/6*": [-37, 11, 43, 55, 58, 68, 70, 86, 113, 117, 139, 181, 188, 205, 227, 252, 263, 283, 325, 327, 337, 358, 399, 437, 541, 554, 597, 618, 681, 706], "ζ = 1/3*": [22, 38, 46, 54, 65, 71, 88, 125, 140, 145, 160, 180, 181, 200, 207, 248, 269, 280, 334, 336, 347, 365, 434, 437, 556, 580, 598, 620, 690, 692], "ζ = 1/2": [35, 44, 50, 54, 62, 65, 112, 115, 124, 160, 163, 173, 196, 201, 202, 248, 269, 287, 337, 344, 356, 357, 431, 448, 530, 612, 620, 626, 660, 695]}, "(0, 0, ζ)": {"ζ = 0": [0, 0, 0, 40, 43, 56, 70, 71, 108, 109, 126, 193, 196, 197, 242, 256, 257, 311, 322, 335, 336, 349, 351, 405, 527, 529, 620, 620, 666, 704], "ζ = 3/4*": [41, 42, 55, 58, 59, 80, 84, 89, 124, 126, 134, 198, 199, 207, 228, 259, 260, 300, 335, 336, 352, 355, 362, 413, 545, 546, 611, 611, 677, 707], "ζ = 3/2": [54, 55, 60, 61, 64, 73, 122, 125, 126, 126, 187, 190, 198, 200, 224, 263, 264, 289, 338, 338, 354, 356, 408, 408, 581, 582, 584, 584, 691, 707]}}, "density_of_states": {"bin_width_cm-1": 40, "percent_of_modes": [4, 17, 6, 8, 9, 6, 7, 3, 12, 2, 5, 1, 0, 3, 5, 5, 1, 5], "percent_imaginary": 0.5}, "mean_frequency_cm-1": null, "zero_point_energy_meV_per_atom": null, "vibrational_entropy_J_per_K_mol_atoms": null, "isochoric_heat_capacity_J_per_K_mol_atoms": null}, "structure": {"cell": {"a": 5.706, "c": 13.754}, "sites": [["Pb", "6c", 0, 0, 0.2529], ["Co", "3a", 0, 0, 0], ["Te", "3b", 0, 0, 0.5], ["O", "18f", 0.0192, 0.4615, 0.2481]], "relaxed_in": "r²SCAN+U (U = 2.3 eV on Co)", "starting_structure": "a calculated one from the Materials Project"}, "ground_state": {"method": "r²SCAN+U", "program": "our DFT code", "energy_above_hull_meV_per_atom": 28, "magnetic_order": "antiferromagnetic"}, "notes_on_the_results": {"notes": ["The force constants are from frozen waves at 8 distinct wavevectors, on a superlattice that is at least 11 Å across. One more wave was calculated, where the interpolation was imaginary.", "There are imaginary modes at 1 of the 9 wavevectors that were calculated. The lowest calculated mode is 22i cm⁻¹ at q = (1/5, 1/5, 0). It has 61% of its kinetic energy on Pb and 35% on O. O moves furthest. So the crystal would probably distort at 0 K, unless zero-point motion prevents it. Heat can make such a structure stable, which harmonic phonons can't show. The interpolation between the waves goes down to 39i cm⁻¹, which may be its own error.", "At q = (1/5, 1/5, 0) it gave 35i, and a frozen wave 22i.", "The optical frequencies at Γ are without the shift of the longitudinal modes, which takes none above the highest.", "The sums over the modes don't count as values, since they need every mode to be real. With every imaginary mode, which is 0.5% of all, taken as a real one of the same size, the sums over the zone give a mean frequency of 282 cm⁻¹, a zero-point energy of 52.5 meV per atom, and at 298 K an entropy of 28.3 and a heat capacity of 20.6 J/(K·mol of atoms). The lowest gap in the spectrum runs from 311 to 321 cm⁻¹.", "The forces are those of its calculated antiferromagnetic order at 0 K.", "The dispersion's lines are in the reciprocal axes of the conventional cell, and run from Γ up to the wave that doubles the primitive cell. A point with * is interpolated, which is least sure for the lowest branches, and can make a real mode imaginary. At ζ = 0 the longitudinal modes have their shift for that direction. A mode with * that lies below the lowest calculated one may be the interpolation's own error. The moments make some equivalent directions unlike. Each line is only one of those, and its indices don't say which. Here the interpolation may well make the lowest modes too soft.", "The remaining notes are on the crystal's structure and ground state.", "In its magnetic order, a distortion shifts atoms by up to 0.01 Å, which is averaged out in the structure that is given."]}, "run_times": {"this_property": ["Our DFT code, r²SCAN+U single point, 167 runs (spin-polarised): from 17 s (20 atoms, 96 k-points) to 3.0 min (100 atoms, 18 k-points) on 16 vCPUs, summing to 2.6 h.", "Our DFT code, PBEsol+U single point, 4 runs (20 atoms, spin-polarised): from 12 s (24 k-points, light settings) to 19 s (36 k-points) on 4 vCPUs (AMD EPYC), summing to 61 s.", "Our DFT code, PBEsol+U single point (20 atoms, 150 k-points, spin-polarised): 19 s on 16 vCPUs (AMD EPYC).", "Our DFT code, PBEsol+U search for the lowest filling of the orbitals, 2 runs (20 atoms, 12 k-points, spin-polarised, light settings): 14 s to 3.2 min each on 4 vCPUs (AMD EPYC).", "Our DFT code, PBEsol+U relaxation (20 atoms, 36 k-points, spin-polarised, 11 steps): 28 s on 16 vCPUs (AMD EPYC).", "Our DFT code, PBEsol+U single point with band energies, 3 runs (20 atoms, 150 k-points, spin-polarised): from 16 s (bands at 17 k-points) to 35 s (bands at 147 k-points) on 16 vCPUs (AMD EPYC), summing to 79 s.", "Our DFT code, PBEsol+U DFPT permittivity and Born charges with their ground state (20 atoms, 64 k-points, further k-points of its own for the field's response, spin-polarised): 2.3 min on 16 vCPUs (AMD EPYC).", "phonopy, phonon spectrum and thermal properties from given force constants (10 atoms): 5 s on 4 vCPUs (AMD EPYC).", "phonopy, phonon density of states from given force constants (10 atoms): 3 s on 4 vCPUs (AMD EPYC).", "phonopy, phonon dispersion from given force constants (10 atoms): 2 s on 4 vCPUs (AMD EPYC).", "Together these used 42 vCPU-hours."]}}